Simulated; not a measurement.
{"formula": "HgBeS2", "space_group": "Pna2_1", "property": "dielectric response", "method": {"name": "r²SCAN perturbation theory, at 0 K", "program": "dft", "known_error": "In our tests against measurements, in r²SCAN, electronic permittivities of main-group and closed-shell compounds were typically 4% too high (65 crystals), and static ones under 20 were 4% off (85, mostly measured at room temperature)."}, "notes": ["The indices and the reflectance, at normal incidence, hold well below the gap and above the vibrations, and the polarisability is by Clausius and Mossotti's relation. A single permittivity is a mean over directions, and the single index and the reflectance follow from the mean electronic permittivity. The principal indices are listed lowest first, and the birefringence is their spread.", "Tensors have x along a and y in the plane of a and b, and a Born tensor is that of the atom at its site's listed position, with a row for each direction of the field. An element's sites are numbered in the structure's order.", "The listed frequencies are harmonic, at Γ and transverse, with each degenerate set given once. Stability away from Γ wasn't calculated.", "The static permittivity is for a cell that keeps its shape, so it leaves out any part from a piezoelectric strain.", "The values leave out spin–orbit coupling.", "The remaining notes are on the crystal's structure and ground state.", "The gap in r²SCAN is typically 20 to 30% too narrow, by our tests."], "caution": "Some of these results are doubtful; see the notes after them.", "values": {"static_permittivity": 13.0, "electronic_permittivity": 6.55, "ionic_permittivity": 6.42, "refractive_index": 2.56, "principal_refractive_indices": [2.476, 2.592, 2.609], "birefringence": 0.132, "reflectance_below_the_gap": 0.192, "electronic_polarisability_Å3_per_formula_unit": 11.9, "static_permittivity_tensor": [[12.8, 0, 0], [0, 12.7, 0], [0, 0, 13.5]], "electronic_permittivity_tensor": [[6.13, 0, 0], [0, 6.8, 0], [0, 0, 6.72]], "born_charges_e": [{"site": "Hg", "mean": 2.47, "tensor": [[2.35, -0.21, 0.12], [0.18, 2.5, 0.2], [-0.12, -0.24, 2.56]]}, {"site": "Be", "mean": 1.81, "tensor": [[1.81, 0.24, -0.11], [-0.22, 1.74, -0.33], [0.14, 0.3, 1.88]]}, {"site": "S1", "mean": -2.18, "tensor": [[-1.94, -0.1, -0.02], [-0.08, -2.13, -0.11], [-0.07, -0.18, -2.46]]}, {"site": "S2", "mean": -2.1, "tensor": [[-2.21, 0.18, 0.03], [0.07, -2.11, 0.08], [0.05, 0.05, -1.99]]}], "infrared_active_frequencies_cm-1": [36, 42, 44, 53, 60, 62, 102, 123, 131, 172, 206, 234, 237, 250, 259, 262, 276, 289, 293, 294, 297, 301, 336, 337, 463, 484, 487, 498, 499, 503, 507, 538, 553], "permittivity_that_each_adds": [0.1, 0.08, 0.22, 0.24, 0.0, 0.02, 1.47, 1.26, 1.2, 0.04, 0.0, 0.01, 0.06, 0.0, 0.06, 0.0, 0.01, 0.13, 0.0, 0.13, 0.03, 0.0, 0.01, 0.0, 0.0, 0.24, 0.02, 0.01, 0.08, 0.11, 0.47, 0.32, 0.08], "other_optical_frequencies_cm-1": [37, 50, 62, 192, 204, 241, 276, 296, 306, 489, 506, 535], "highest_polar_longitudinal_frequency_cm-1": 581}, "structure": {"cell": {"a": 6.446, "b": 7.65, "c": 6.249}, "sites": [["Hg", "4a", 0.0867, 0.1249, 0], ["Be", "4a", 0.0701, 0.6254, 0.0065], ["S", "4a", 0.0507, 0.5936, 0.6683], ["S", "4a", 0.1122, 0.1553, 0.5956]], "relaxed_in": "r²SCAN", "starting_structure": "a calculated one from the Alexandria database"}, "ground_state": {"method": "r²SCAN", "program": "dft", "energy_above_hull_meV_per_atom": 44, "magnetic_order": "none"}, "notes_on_the_results": {"notes": ["The k-mesh may be coarse for the vibrations. It wasn't refined further, since a small error in their forces would change the static permittivity by under 4%.", "Of the 6.42 that the ions add to the mean permittivity, 1.47 comes from the vibration at 102 cm⁻¹ (kinetic energy 61% S, 26% Hg and 13% Be), 1.26 from that at 123 cm⁻¹ (63% S, 24% Hg and 13% Be) and 1.20 from that at 131 cm⁻¹ (62% S, 27% Hg and 12% Be). The lowest vibration that adds 0.1 or more is at 44 cm⁻¹ (93% Hg), and adds 0.22. The polar vibrations' mean frequency, weighted by what each adds and taken over inverse squares, is 107 cm⁻¹. That leaves out those under 42 cm⁻¹, which together add only 0.10.", "The lowest optical vibration's kinetic energy is 95% Hg, and the highest one's 89% Be and 11% S."]}, "run_times": {"this_property": ["r²SCAN DFPT Γ-point phonons, permittivity and Born charges with their ground state (16 atoms, 54 k-points, further k-points of its own for the field's response): 54 s on 16 vCPUs (AMD EPYC)."]}}